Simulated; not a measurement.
{"formula": "Sr2Au6Ge3", "space_group": "P-62m", "property": "orbital make-up of the electronic states", "method": {"name": "r²SCAN, with Löwdin's projections of the states", "program": "our DFT code", "known_error": "In our tests on 61 crystals, our DFT code and VASP agreed within 0.05 eV on a centre and 1 point on a share nine times in ten, but another choice of orbitals often changes a share by 10 to 60% of itself, and typically moves a centre by 0.1 eV, or by 0.3 for an early metal's d and 0.7 for a metal's p."}, "notes": ["Our DFT code projects the states on free atoms' orbitals, made orthogonal by Löwdin's method, and our own script averages over energy, so counts and shares are approximate.", "A shell's centre is the mean energy of the middle 80% of its filled states, over all its element's atoms, and its marks are the means around their 10% and 90% points. Its count includes its share of the bonds, so a formally empty shell has one too.", "Energies are from the Fermi level, and states are counted down to −12 eV, or −17 for Ge 4s and Ge 4p. A shell may have gaps between its marks, so its centre is a mean and needn't be a level. Weight in a distant band can pull a mark far out, and the centre too.", "Densities of states are of both spins, and are converged to about 5%, except beside narrow peaks and in dips. Those at the Fermi level are averaged over about 0.1 eV, so beside a steep edge they take in its tail.", "The rest of the states lies in shells that aren't named, such as most elements' outer s, or in no orbital, as between the atoms. Most metals' empty p shells aren't projected on, so their neighbours' counts and shares take in part of that weight.", "The empty d shell of Sr is projected on for the shares, and not for the counts.", "The d shell of Sr is wide enough to take in part of the neighbours' states, so its weight at the Fermi level can be too high.", "These states are calculated without spin–orbit coupling, which would split Au 5d."], "values": {"filled_shells": {"Au 5d": {"electrons_per_atom": 9.7, "centre_eV": -4.8, "lower_mark_eV": -6.1, "upper_mark_eV": -3.3}, "Ge 4s": {"electrons_per_atom": 1.6, "centre_eV": -8.92, "lower_mark_eV": -10.5, "upper_mark_eV": -2.4}, "Ge 4p": {"electrons_per_atom": 3.3, "centre_eV": -3.43, "lower_mark_eV": -6.3, "upper_mark_eV": -0.6}}, "states_at_the_fermi_level_per_eV_per_atom": 0.42, "mean_states_per_eV_per_atom_in_ranges_from_the_fermi_level": {"−1.5 to 0 eV": 0.35, "−0.3 to 0 eV": 0.31, "0 to 0.3 eV": 0.43, "0 to 1.5 eV": 0.33}, "shares_at_the_fermi_level_percent": {"Ge 4p": 41, "Au 5d": 16, "Sr 4d": 16, "Ge 4s": 3, "the rest": 25}, "states_at_the_fermi_level_per_eV_per_atom_of_its_element": {"Sr 4d": 0.37, "Au 5d": 0.12, "Ge 4s": 0.05, "Ge 4p": 0.63}}, "structure": {"cell": {"a": 7.833, "c": 4.512}, "sites": [["Sr", "2c", "1/3", "2/3", 0], ["Au", "3f", 0.2071, 0, 0], ["Au", "3g", 0.6793, 0, 0.5], ["Ge", "3g", 0.3534, 0, 0.5]], "relaxed_in": "r²SCAN", "starting_structure": "a calculated one from the Alexandria database"}, "ground_state": {"method": "r²SCAN", "program": "our DFT code", "energy_above_hull_meV_per_atom": 23, "magnetic_order": "none"}, "notes_on_the_results": {"notes": ["Within 1.5 eV of the Fermi level the density of states, per eV and atom and averaged over about 0.1 eV, is highest (0.49) at −0.60 eV. Within 1.5 eV of the Fermi level it is lowest (0.22) at −0.30 eV."]}, "run_times": {"this_property": ["Our DFT code, r²SCAN single point with density of states, 2 runs (11 atoms, 288 k-points, 1,500-point k-mesh for the density of states): 37 to 42 s each on 16 vCPUs (AMD EPYC).", "Of these, the runs added for the analysis of the shells (methods run: r²SCAN) used 11 vCPU-minutes.", "Of these, the runs added for the analysis of the Fermi level (methods run: r²SCAN) used 9.9 vCPU-minutes.", "A calculation may also rest on runs that weren't added for it."]}}